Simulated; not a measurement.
{"formula": "Mg4VPt5", "space_group": "P4/mmm", "property": "magnetocrystalline anisotropy and orbital moments", "method": {"name": "r²SCAN with spin–orbit coupling, in the projected form, by second variation, summed by tetrahedra", "program": "dft", "known_error": "On 20 ferromagnetic metals in our tests, given their measured structures and orders, it had the measured easy direction for 16 and the anisotropy constant within a factor of two for 10, but another order can reverse its sign. r²SCAN has no unique form for spins that can tilt. On 60 random magnets with small cells, in the DFT code but with smearing, older PAW data and coarser k-meshes, the spin–orbit part in its multicollinear form, which we trust less, differed from the projected form's by a median of 21%, and had the other sign for 6. In the projected form, second variation came within 10% of self-consistent runs for 56 of the 58 of those that had both."}, "notes": ["In the calculated order, spins are opposed in half of the V–V pairs at 2.91 Å and in all at 4.12 Å. The real crystal's pattern can be another.", "With so heavy an element, second variation can be a third off a self-consistent result.", "The anisotropy is for 0 K, and includes the dipolar energy. We haven't tested the orbital moments against measurements.", "The remaining notes are on the crystal's structure and ground state.", "r²SCAN can give a metal moments that are too large, or that the real one lacks, and can choose the wrong order."], "values": {"anisotropy_constant_MJ_per_m3": -0.92, "anisotropy_energy_meV_per_magnetic_atom": -0.88, "easy_plane_at_right_angles_to": "c", "direction_is_clear_of_the_k_point_error": true, "orbital_moments_μB": {"spins along c": {"V": 0.01}, "spins along a": {"V": 0.031}}}, "structure": {"cell": {"a": 2.913, "c": 18.019}, "sites": [["Mg", "2g", 0, 0, 0.2011], ["Mg", "2g", 0, 0, 0.4003], ["V", "1a", 0, 0, 0], ["Pt", "1d", 0.5, 0.5, 0.5], ["Pt", "2h", 0.5, 0.5, 0.0969], ["Pt", "2h", 0.5, 0.5, 0.3005]], "relaxed_in": "r²SCAN", "starting_structure": "a calculated one from the Alexandria database"}, "ground_state": {"method": "r²SCAN", "program": "dft", "energy_above_hull_meV_per_atom": 31, "magnetic_order": "antiferromagnetic"}, "notes_on_the_results": {"notes": ["Spin–orbit coupling is added to the collinear state by second variation. In r²SCAN the spin moments within atomic spheres are V ±1.68 μB.", "The spins lie in the plane at right angles to c. Along c they cost 0.88 meV per magnetic atom more, so K = −0.92 MJ/m³, to within about 0.06 from the k-points and how they are summed. The order has less symmetry than the crystal, and this is for the domain whose spins are reversed by the shortest step along b and kept by that along a.", "In meV per magnetic atom, the energy along a less that along c is made of −0.89 from spin–orbit coupling in second variation with smearing, +0.02 from removing the smearing and −0.02 from the dipolar fields between the atoms (without a sample's shape). Half the change in each element's spin–orbit energy is Mg +0.00, V −0.06, Pt −0.78. That splits what two elements cause together equally between them, and would add up to the first part if second order were exact.", "Orbital moments are means over a site's atoms, projected on orthogonalised (Löwdin) atomic orbitals, in second variation, and positive where parallel to the atom's spin.", "The dipolar part is summed over the spin density of the run without spin–orbit coupling. It leaves out each atom's field on itself, taking an atom to be all the points that lie nearest to it.", "In its projected form, r²SCAN sees the spin density only along the direction that is being tested, so a tilt of the spins away from that direction has no exchange field.", "The finest k-mesh has 4,158 points. The directions' energies are summed on it by tetrahedra, which have no smearing but converge more slowly with the k-mesh. The density, the spin and orbital moments and the elements' shares have a Gaussian smearing of 0.1 eV. The PAW data and the cutoff, of 627 eV, are the defaults of the DFT code."]}, "run_times": {"this_property": ["r²SCAN single point (20 atoms, 154 k-points, spin-polarised): 28 s on 16 vCPUs (Intel Xeon).", "NumPy and SciPy, dipolar sum over the spin density: 8 s on 16 vCPUs (Intel Xeon).", "r²SCAN single point with force-theorem magnetic anisotropy, continued from the converged state, 3 runs (20 atoms, 154 k-points, spin-polarised): from 94 s to 9.5 min (4,158-point k-mesh for the non-self-consistent bands) on 16 vCPUs (Intel Xeon), summing to 15 min.", "Together these used 4.2 vCPU-hours."]}}